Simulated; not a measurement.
{"formula": "MgF2", "space_group": "P4_2/mnm", "property": "relaxed structure and ground state", "method": {"name": "PBE", "program": "VASP 6.6.1", "in_general": "The crystal is relaxed with density functional theory in VASP, a plane-wave PAW code, using PBE, a GGA functional, with spin. DFT starts from a learned potential's guess (PET-MAD or PET-OMat) where that lies near the starting structure, and from the starting structure too where the guess goes far. A few collinear magnetic orders are tried wherever a moment survives, and the relaxation keeps the starting symmetry unless such an order lowers it. All this is at 0 K, for perfectly ordered crystals, without zero-point energy, spin–orbit coupling, a Hubbard U or long-range dispersion forces. VASP gives the energies, forces and stresses, and our own optimiser moves the atoms and the cell, with the stress corrected for the finite cutoff."}, "structure": {"cell": {"a": 4.701, "c": 3.095}, "sites": [["Mg", "2a", 0, 0, 0], ["F", "4f", 0.3036, 0.3036, 0]], "relaxed_in": "PBE", "starting_structure": "a measured one from the Crystallography Open Database", "before_relaxation": {"space_group": "P4_2/mnm", "cell": {"a": 4.625, "c": 3.052}, "sites": [["Mg", "2a", 0, 0, 0], ["F", "4f", 0.303, 0.303, 0]]}}, "values": {"volume_Å3_per_atom": 11.4, "density_g_per_cm3": 3.03, "formation_energy_eV_per_atom": -3.519, "band_gap_eV": 6.8, "least_direct_gap_eV": 6.8, "magnetic_order": "none"}, "measured": ["Measured at an unlisted temperature: a = 4.625 Å and c = 3.052 Å (Baur, Acta Crystallographica, 1956; COD 9007434). The relaxed volume is 4.8% larger. In the measured cell, the relaxed fractional coordinates put every atom within 0.01 Å of its measured place."], "notes_on_the_results": {"notes": ["Relaxed MgF₂: space group P4_2/mnm, 6 atoms in the primitive cell, 11.40 Å³ per atom, 3.03 g/cm³", "Neighbours: Mg has 6 F at 2.02 Å [MgF₆ octahedron, angles 80 to 100°]. F has 3 Mg at 2.02 Å. The shortest Mg–Mg distance is 3.10 Å.", "Formation energy: −3.519 eV per atom, from hcp Mg (space group P6_3/mmc) and F₂ molecules.", "Magnetism: no moments survive from a start with parallel spins.", "Band gap (PBE): 6.80 eV, direct, at Γ."]}, "run_times": {"this_calculation": ["VASP, PBE single point, 2 runs (6 atoms): 17 s (72 k-points, spin-polarised, light settings) and 18 s (300 k-points) on 16 vCPUs (Intel Xeon).", "The learned potential PET-OMat, finite-difference Hessian to precondition DFT's relaxation (6 atoms): 8 s on 4 vCPUs (Intel Xeon).", "VASP, PBE relaxation (6 atoms, 72 k-points, 3 steps): 14 s on 16 vCPUs (Intel Xeon).", "VASP, PBE single point with band energies (6 atoms, 128 k-points, bands at 111 k-points): 21 s on 16 vCPUs (AMD EPYC).", "Together these used 19 vCPU-minutes."]}}